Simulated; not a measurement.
{"material": "amorphous Ta₀.₆Ga₀.₄O₂.₁ on GaN", "family": "amorphous insulators on GaN and silicon carbide", "design": {"channel": "GaN", "host": "Ta", "guest": "Ga", "share": 0.4, "nitrogen": 0}, "what": "one cell of amorphous Ta₀.₆Ga₀.₄O₂.₁", "formula": "Ga14Ta20O71", "method": "Quenched from the melt with the learned potential PET-MAD, which also gave the vibrations, and relaxed with its cell in r²SCAN (our DFT code). The gap with vibrations is from one snapshot, so its difference from the gap at rest is noisy. A gap is at Γ. It passes over one filled level for every 20 anions, and up to as many empty ones that are spread over fewer than ten atoms. The optical permittivity is from r²SCAN in VASP.", "check_against_measurements": {"summary": "Barriers for holes were compared with 18 photoemission values from three groups, mostly of simple oxides on GaN. A change of insulator within one group's values was 0.63 eV off, against 1.03 eV for predicting no change, but among the metal oxides alone it was hardly better than predicting no change. Barriers for electrons failed the same check (1.6 eV off, no better than no change), and oxynitrides, the interface's own dipole and the other properties are unchecked.", "properties": {"barrier for holes": {"bar": "missed, with an error in a change of 0.63 eV, where 0.5 was allowed and predicting no change gives 1.03", "least_change_taken_as_resolved": "0.65 eV"}}, "failed": {"barrier for electrons": "an error in a change of 1.63 eV, against a bar of 0.50 and 1.60 for predicting no change"}}, "known_limit": "Against 12 measured cases on GaN and SiC, ten of this method's conduction edges were within about 0.8 eV, as often high as low. MgO's was about 3 eV too low, and that of an oxide of Al and Ti 1.5 eV too high. So a change in the barrier for electrons between insulators was no better than predicting none.", "caveats": ["By our own rule, a cell is partly crystallised if its cations' strongest Bragg peak is over half a perfect crystal's. Glassy ones have 0.15 to 0.4 of it, and some lie between.", "The hybrid's gaps of these glasses can miss those of real films by about 2 eV either way. Silica's is 9.9 eV against a measured 8.9 (Afanas'ev and Stesmans, 2000), and MgO's barriers on GaN are 2.3 eV for holes and 0.1 for electrons, against a measured 1.2 and 2.8 (Supardan and colleagues, 2019)."], "quench_ps": 14.4, "partly_crystallised": false, "density_g_cm3": 6.351, "optical_permittivity_zz": 3.713, "gap_ev": {"r2scan": 4.048, "hse06": 5.149, "dielectric_dependent_pbe0": 6.099, "dielectric_dependent_pbe0_with_vibrations": 5.861}, "cations": {"Ga": {"anions_around": 4.643, "median_bond_angstrom": 1.9}, "Ta": {"anions_around": 5.55, "median_bond_angstrom": 1.948}}, "largest_force_left_ev_angstrom": 0.029, "structure_from_learned_potential": {"lattice_angstrom": [[11.473, 0.0, 0.0], [0.0, 11.473, 0.0], [0.0, 0.0, 11.473]], "sites_fractional": [["O", 0.508, 0.2024, 0.5546], ["Ga", 0.0703, 0.2057, 0.3326], ["Ta", 0.8849, 0.5281, 0.9615], ["O", 0.0061, 0.1891, 0.5871], ["Ga", 0.3703, 0.916, 0.3753], ["Ga", 0.9738, 0.4556, 0.3515], ["O", 0.7414, 0.6452, 0.901], ["O", 0.6713, 0.1665, 0.8514], ["O", 0.5735, 0.2194, 0.0408], ["O", 0.4471, 0.1529, 0.7897], ["O", 0.3827, 0.9171, 0.7312], ["O", 0.7843, 0.4202, 0.8919], ["O", 0.9469, 0.0956, 0.2671], ["Ta", 0.64, 0.7791, 0.9882], ["O", 0.8552, 0.2734, 0.7198], ["Ta", 0.0993, 0.0724, 0.9202], ["Ga", 0.8753, 0.7176, 0.4344], ["Ta", 0.1246, 0.0808, 0.5941], ["Ga", 0.2712, 0.0798, 0.1651], ["Ga", 0.6364, 0.8306, 0.3466], ["O", 0.768, 0.7543, 0.3046], ["O", 0.6422, 0.7032, 0.1229], ["O", 0.9232, 0.881, 0.4133], ["O", 0.8237, 0.5362, 0.109], ["O", 0.5006, 0.8865, 0.2766], ["Ga", 0.4538, 0.779, 0.7608], ["Ta", 0.3852, 0.4725, 0.9959], ["O", 0.4333, 0.1092, 0.1737], ["O", 0.7164, 0.9946, 0.2084], ["O", 0.5472, 0.7295, 0.4353], ["O", 0.1113, 0.229, 0.968], ["O", 0.1635, 0.4686, 0.6358], ["O", 0.1349, 0.0814, 0.7654], ["O", 0.9725, 0.6805, 0.9955], ["O", 0.922, 0.4395, 0.5616], ["Ta", 0.4279, 0.0544, 0.658], ["O", 0.9421, 0.2969, 0.393], ["Ta", 0.0485, 0.9247, 0.324], ["Ta", 0.4662, 0.4907, 0.2649], ["O", 0.7039, 0.3382, 0.5478], ["O", 0.1058, 0.915, 0.6026], ["O", 0.2203, 0.0313, 0.0218], ["O", 0.0441, 0.9085, 0.9175], ["Ta", 0.5248, 0.2631, 0.8913], ["Ta", 0.1612, 0.7732, 0.5422], ["O", 0.111, 0.508, 0.4155], ["O", 0.7933, 0.8613, 0.9892], ["O", 0.2381, 0.4414, 0.078], ["O", 0.5906, 0.1214, 0.3243], ["Ta", 0.1128, 0.3449, 0.086], ["O", 0.7238, 0.2523, 0.2114], ["O", 0.5126, 0.7253, 0.8951], ["O", 0.5676, 0.3648, 0.7451], ["O", 0.0149, 0.4333, 0.9835], ["O", 0.2817, 0.1191, 0.5975], ["Ta", 0.5492, 0.2409, 0.2108], ["O", 0.8185, 0.8263, 0.7423], ["Ga", 0.6002, 0.0808, 0.4795], ["Ta", 0.7836, 0.121, 0.2886], ["O", 0.4195, 0.576, 0.1259], ["O", 0.0257, 0.386, 0.2151], ["O", 0.8196, 0.033, 0.6812], ["Ta", 0.7225, 0.9, 0.6288], ["O", 0.6167, 0.5372, 0.2781], ["O", 0.12, 0.7888, 0.3716], ["O", 0.9387, 0.5815, 0.775], ["O", 0.513, 0.338, 0.3425], ["O", 0.2491, 0.9657, 0.2764], ["O", 0.6855, 0.5731, 0.697], ["O", 0.4415, 0.6463, 0.6654], ["Ga", 0.5516, 0.988, 0.1635], ["Ta", 0.8634, 0.2895, 0.5498], ["Ta", 0.8188, 0.1414, 0.802], ["O", 0.0046, 0.8819, 0.168], ["O", 0.1015, 0.0608, 0.4205], ["O", 0.3743, 0.3101, 0.9383], ["O", 0.7729, 0.1483, 0.4545], ["O", 0.5933, 0.8039, 0.6763], ["O", 0.6881, 0.9347, 0.463], ["O", 0.5586, 0.5078, 0.5057], ["O", 0.0045, 0.682, 0.5445], ["O", 0.3707, 0.4181, 0.5988], ["O", 0.5999, 0.0234, 0.6504], ["Ta", 0.9482, 0.8339, 0.0209], ["Ga", 0.8089, 0.6707, 0.7455], ["Ga", 0.3061, 0.5459, 0.7003], ["Ta", 0.5425, 0.3588, 0.5829], ["O", 0.1672, 0.2055, 0.1964], ["O", 0.4492, 0.0012, 0.489], ["O", 0.3063, 0.8147, 0.4825], ["O", 0.3416, 0.5026, 0.3748], ["O", 0.4483, 0.3678, 0.1476], ["O", 0.3272, 0.5384, 0.8592], ["Ga", 0.0182, 0.5454, 0.6385], ["Ga", 0.7492, 0.6112, 0.229], ["O", 0.19, 0.281, 0.4276], ["O", 0.563, 0.9203, 0.0233], ["Ga", 0.6565, 0.4985, 0.8373], ["O", 0.871, 0.5739, 0.3483], ["Ta", 0.5867, 0.6542, 0.5698], ["Ta", 0.2342, 0.425, 0.478], ["O", 0.755, 0.7291, 0.55], ["O", 0.5478, 0.4443, 0.9427], ["O", 0.9268, 0.1033, 0.9191], ["O", 0.215, 0.6808, 0.6637]]}, "structure_after_r2scan": {"lattice_angstrom": [[11.331, 0.03, -0.233], [0.03, 12.024, -0.211], [-0.233, -0.211, 11.006]], "sites_fractional": [["O", 0.5532, 0.1764, 0.5709], ["Ga", 0.063, 0.2259, 0.3095], ["Ta", 0.9022, 0.5351, 0.9507], ["O", 0.0268, 0.2224, 0.5847], ["Ga", 0.3756, 0.9119, 0.3764], ["Ga", 0.9716, 0.46, 0.3406], ["O", 0.7454, 0.6292, 0.8975], ["O", 0.6627, 0.1796, 0.8542], ["O", 0.5518, 0.2279, 0.0356], ["O", 0.4349, 0.1759, 0.7807], ["O", 0.3616, 0.9457, 0.7293], ["O", 0.8046, 0.4254, 0.8718], ["O", 0.943, 0.1425, 0.2247], ["Ta", 0.6407, 0.7749, 0.971], ["O", 0.8465, 0.2361, 0.7079], ["Ta", 0.0841, 0.0711, 0.9128], ["Ga", 0.8793, 0.7267, 0.4379], ["Ta", 0.1244, 0.1019, 0.5793], ["Ga", 0.2662, 0.0761, 0.1656], ["Ga", 0.6174, 0.8012, 0.358], ["O", 0.7565, 0.7463, 0.3114], ["O", 0.6406, 0.6878, 0.1031], ["O", 0.9339, 0.8706, 0.4062], ["O", 0.8469, 0.5417, 0.1059], ["O", 0.5019, 0.8801, 0.2754], ["Ga", 0.4177, 0.8049, 0.7476], ["Ta", 0.3975, 0.4845, 0.0236], ["O", 0.4277, 0.0992, 0.1611], ["O", 0.7329, 0.0089, 0.1893], ["O", 0.5403, 0.6789, 0.4123], ["O", 0.1186, 0.2243, 0.9502], ["O", 0.1847, 0.5018, 0.6582], ["O", 0.1125, 0.0658, 0.7483], ["O", 0.993, 0.6827, 0.9948], ["O", 0.9177, 0.4421, 0.5994], ["Ta", 0.4282, 0.0644, 0.6549], ["O", 0.9249, 0.3139, 0.3874], ["Ta", 0.0685, 0.919, 0.3378], ["Ta", 0.4918, 0.4855, 0.303], ["O", 0.708, 0.3383, 0.5264], ["O", 0.1291, 0.9308, 0.5554], ["O", 0.2026, 0.0218, 0.0198], ["O", 0.018, 0.9152, 0.9043], ["Ta", 0.5169, 0.2839, 0.8806], ["Ta", 0.1834, 0.7864, 0.546], ["O", 0.089, 0.4976, 0.4552], ["O", 0.8027, 0.8392, 0.0202], ["O", 0.2482, 0.437, 0.0916], ["O", 0.5871, 0.1063, 0.3092], ["Ta", 0.1255, 0.341, 0.0738], ["O", 0.7018, 0.2587, 0.2157], ["O", 0.5008, 0.7411, 0.8706], ["O", 0.5759, 0.369, 0.7337], ["O", 0.0316, 0.4365, 0.974], ["O", 0.2812, 0.1346, 0.5865], ["Ta", 0.5336, 0.2337, 0.2068], ["O", 0.7261, 0.8097, 0.7978], ["Ga", 0.6194, 0.0683, 0.4656], ["Ta", 0.7888, 0.1346, 0.273], ["O", 0.4303, 0.5745, 0.1682], ["O", 0.0371, 0.3751, 0.2136], ["O", 0.8139, 0.9984, 0.697], ["Ta", 0.696, 0.8881, 0.6519], ["O", 0.6461, 0.5084, 0.2701], ["O", 0.142, 0.7829, 0.3707], ["O", 0.9439, 0.6037, 0.7686], ["O", 0.5075, 0.3179, 0.3659], ["O", 0.2491, 0.97, 0.2868], ["O", 0.6744, 0.5752, 0.6819], ["O", 0.4198, 0.5884, 0.656], ["Ga", 0.5631, 0.9856, 0.1714], ["Ta", 0.8678, 0.3045, 0.5511], ["Ta", 0.8022, 0.1268, 0.8037], ["O", 0.0254, 0.8953, 0.1727], ["O", 0.0777, 0.0772, 0.4043], ["O", 0.371, 0.3387, 0.9298], ["O", 0.7816, 0.1304, 0.4468], ["O", 0.5436, 0.7858, 0.6365], ["O", 0.669, 0.9161, 0.4756], ["O", 0.5447, 0.4863, 0.4877], ["O", 0.0382, 0.6973, 0.5584], ["O", 0.3735, 0.3584, 0.5802], ["O", 0.5842, 0.9959, 0.6965], ["Ta", 0.9614, 0.8297, 0.0245], ["Ga", 0.801, 0.6736, 0.7382], ["Ga", 0.2886, 0.5882, 0.7496], ["Ta", 0.5397, 0.3349, 0.5581], ["O", 0.1797, 0.2074, 0.1859], ["O", 0.4517, 0.0102, 0.4858], ["O", 0.3351, 0.8074, 0.4869], ["O", 0.3291, 0.4938, 0.3818], ["O", 0.4567, 0.3752, 0.1675], ["O", 0.3233, 0.5728, 0.9076], ["Ga", 0.0276, 0.5547, 0.6259], ["Ga", 0.7493, 0.6117, 0.2158], ["O", 0.1821, 0.2913, 0.4161], ["O", 0.5721, 0.9085, 0.0272], ["Ga", 0.6638, 0.4918, 0.8303], ["O", 0.8832, 0.5858, 0.3505], ["Ta", 0.5493, 0.6296, 0.5767], ["Ta", 0.2389, 0.4205, 0.4885], ["O", 0.7887, 0.7466, 0.5817], ["O", 0.5533, 0.4544, 0.9458], ["O", 0.9163, 0.112, 0.9298], ["O", 0.2626, 0.738, 0.705]]}, "run_times": ["r²SCAN and HSE06 on the channel's crystal in our DFT code (4 atoms): 11 s on 16 vCPUs (Intel Xeon).", "melt, quench and vibrations of the glass with PET-MAD, 6 runs (105 atoms): 2,636 to 2,889 s each on 4 vCPUs (AMD EPYC).", "r²SCAN relaxation of the glass in our DFT code, 6 runs (105 atoms): 192 to 932 s each on 16 vCPUs (AMD EPYC, Intel Xeon).", "levels of the glass in our DFT code, once with HSE06 and twice with dielectric-dependent PBE0, 6 runs (105 atoms): 303 to 545 s each on 16 vCPUs (AMD EPYC, Intel Xeon).", "melt and quench of the insulator on the channel with PET-MAD, 10 runs (289 atoms): 1,461 to 2,188 s each on 16 vCPUs (AMD EPYC).", "r²SCAN relaxation of the stack in our DFT code, 10 runs (379 atoms): 429 to 656 s each on 16 vCPUs (AMD EPYC, Intel Xeon)."]}